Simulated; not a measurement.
{"formula": "Zn3O(SO4)2", "space_group": "P2_1/m", "property": "point defect", "of": {"defect": "Cl on O's site", "site": ["O", "2e", 0.1301, 0.25, 0.008]}, "method": {"name": "r²SCAN supercell at one k-point, searched from several starting structures in PBEsol, corrected for its size, and set against HSE06's band edges", "program": "VASP 6.6.1, with our DFT code for the band edges and the permittivity, and pydefect 0.10.1 for the correction"}, "notes": ["Only the nearest neighbours are listed, so longer bonds may be left out.", "The remaining notes are on the crystal's structure and ground state.", "The gap in r²SCAN is typically 20 to 30% too narrow, by our tests."], "caution": "Some of these results are doubtful; see the notes after them.", "values": {"stable_charges": null, "transition_levels": null, "formation_energy_with_fermi_level_at_valence_band_top_eV": null, "formation_energy_with_fermi_level_in_mid_gap_eV": null}, "structure": {"cell": {"a": 7.397, "b": 6.651, "c": 7.934, "beta": 117.83}, "sites": [["Zn", "2a", 0, 0, 0], ["Zn", "2e", 0.1662, 0.25, 0.7778], ["Zn", "2e", 0.3743, 0.25, 0.2572], ["S", "2e", 0.5556, 0.25, 0.7143], ["S", "2e", 0.8489, 0.25, 0.3], ["O", "2e", 0.1301, 0.25, 0.008], ["O", "2e", 0.3983, 0.25, 0.5135], ["O", "2e", 0.4529, 0.25, 0.8351], ["O", "2e", 0.6333, 0.25, 0.2556], ["O", "2e", 0.9775, 0.25, 0.506], ["O", "4f", 0.1085, 0.5698, 0.7869], ["O", "4f", 0.3108, 0.5703, 0.2422]], "relaxed_in": "r²SCAN", "starting_structure": "a measured one from the Crystallography Open Database"}, "ground_state": {"method": "r²SCAN", "program": "our DFT code", "energy_above_hull_meV_per_atom": 6, "magnetic_order": "none"}, "notes_on_the_results": {"notes": ["Charges from +1 to −1 were calculated, in a supercell of 84 atoms whose images lie 9.9 Å apart. There, at one mean-value k-point, away from Γ, VASP relaxed 13 defect structures with PBEsol, and then, with r²SCAN, the best at each charge that the defect held. A relaxation stops, often at its first step in the second functional, once it is predicted to gain under 4 meV more in the first or 8 meV in the second, and that gain is counted. One that runs out of steps may have up to 50 meV left. The size correction (after Kumagai and Oba) uses a static permittivity of 7.2 to 14.0 by axis. Of three sites it is on the one that is lowest at a charge of +1, by 0.38 and 0.39 eV in PBEsol. Its other charges were started only there, and on another site its levels may differ. Of the seven sites that O has, only three were calculated.", "The band edges are HSE06's, by our DFT code, 5.6 eV apart. Aligned by the mean electrostatic potential, HSE06's valence-band top lies 0.96 eV below r²SCAN's, and its conduction-band bottom 0.51 eV above r²SCAN's, whose gap is 4.15 eV with the supercell's settings. Unless it is said below, a deep level stays put while those edges move, so its depth changes by that edge's shift.", "The defect's levels aren't settled, since at a charge of −1 the whole cell rearranged. Started from the same rearrangement, the perfect supercell gains nothing that matters in PBEsol, so the rearrangement is the defect's own, and reaches too far for this cell.", "The study goes on without counting those runs of the defect, so none of the numbers below is settled. That leaves no calculated state at a charge of −1, though one there may be stable. It may lie far lower, so any formation energy below may be far too high, and any charge beyond those that were calculated is a guess. As the Fermi level rises through the gap, the defect's charge goes from +1 to 0. (+1/0) lies 4.78 eV above the valence-band top and 0.84 eV below the conduction-band bottom: its electron traps itself on a single Zn (one with 1 Cl and 3 O neighbours). That comes from the closed shell's own orbital, counted from the band edge, which avoids the self-interaction that spreads such a carrier. This level moves with that edge, so HSE06's shift is no part of its depth.", "At a charge of +1, it has 4 Zn at 2.20 to 2.42 Å, where O had 4 Zn at 1.91 to 1.97 Å, and 2 Zn atoms have moved 0.7 Å off their sites. At a charge of 0 the defect has the trapped electron. 56% of its orbital is on one Zn, with 16% in all on two O nearby. The Zn's 3 bonds to O, of 1.87 to 2.00 Å, lengthen by between 0.13 and 0.25 Å, and its bond to Cl, of 2.42 Å, lengthens by 0.57 Å. The Zn moves 0.93 Å relative to those neighbours.", "Formation energy, not settled: 1.91 eV with the Fermi level in mid-gap (−0.90 eV at the valence-band top and 3.88 eV at the conduction-band bottom), under the conditions of growth that favour the defect most, with chemical potentials, counted from the elements at 0 K, of −1.37 eV for Cl and −1.86 eV for O, in equilibrium with solid ZnO from the Materials Project, solid ZnSO₄ (structure by analogy), solid ZnCl₂ from the Materials Project and solid ZnS from the Materials Project. Where the energy is below zero, the defect would form until it had moved the Fermi level. These energies put the crystal 6 meV per atom above its competing phases of other formulas, which is within the functional's error, so it is taken as level with them, which narrows the chemical potentials' range or fixes them.", "At a charge of 0 the defect can capture a hole from the valence-band top, which frees 4.78 eV. Its luminescence isn't settled, since its levels aren't, so these numbers are only for information. The atoms then move, by 11.2 amu^½ Å in mass-weighted distance, and give 2.19 eV to phonons, so the emission peaks at 2.60 eV. Of that relaxation, 0.45 eV is the correction for the cell's size, mostly for the ions' polarisation beyond it. The motion and its forces are only those within the cell. By the forces that set off that motion, the phonons' mean energy is 45 meV, and so the Huang–Rhys factor is 49. That makes the band 0.73 eV wide at half its height in the cold, and 0.88 eV at 300 K. The two states' parabolas cross 0.77 eV up, which is the classical barrier to capture without light. Any error in HSE06's gap passes into these energies.", "At a charge of −1 at least one starting structure didn't settle, or rearranged the whole cell, and is left out.", "These further numbers aren't settled. A state at a charge of −1 isn't counted, since the whole cell rearranged. If it is counted, then by r²SCAN's own states, at +1 and −1, without the trapped one, (+1/−1) lies 0.92 eV below the conduction-band bottom."], "on_the_method": {"known_error": "Twenty donors' levels were 0.15 eV from measured ones on average, but the seven deeper than 0.1 eV were 0.4 off and the worst 1.4; formation energies were 0.5 eV off for Schottky and Frenkel pairs, nearly all in halides, and a like calculation of neutral oxygen vacancies was 0.8 eV off."}}, "run_times": {"this_property": ["Our DFT code, r²SCAN single point (28 atoms, 36 k-points): 11 s on 4 vCPUs (AMD EPYC).", "Our DFT code, HSE06 single point (28 atoms, 20 k-points): 59 s on 16 vCPUs (AMD EPYC).", "Our DFT code, r²SCAN single point with band energies (28 atoms, 64 k-points, bands at 4 k-points): 9 s on 16 vCPUs (AMD EPYC).", "Our DFT code, r²SCAN DFPT Γ-point phonons, permittivity and Born charges with their ground state (28 atoms, 36 k-points, further k-points of its own for the field's response): 91 s on 16 vCPUs (AMD EPYC).", "pydefect, finite-size charge corrections, 23 runs: 2 to 6 s each on 4 vCPUs (AMD EPYC), summing to 72 s.", "Its runs, timed or not, include those on the perfect crystal, and any on an element, but not those behind its hull of competing phases."]}}